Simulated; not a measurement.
{"title": "Selective deposition: HfCl₄ [hafnium tetrachloride] on a layer of the inhibitor SiMe₂(NMe₂)₂ [bis(dimethylamino)dimethylsilane] on Cu₂O(100) with 5.6 bridging OH per nm² (a model of copper's native oxide)", "layer": {"each_molecule_binds_by": "SiMe₂(NMe₂)₂ + H* → SiC₄H₁₂N* + C₂H₇N", "molecules_in_the_full_cell": 2, "molecules_per_nm2": 1.4, "note": "The layer is taken as given here, whether or not it would form and last at a process's temperature."}, "notation": "A star marks what is bound to the surface, and an inhibitor's group is written as its formula in square brackets.", "series": [{"series": "Selective deposition: HfCl₄ [hafnium tetrachloride] on a layer of SiMe₂(NMe₂)₂ [bis(dimethylamino)dimethylsilane] on each surface", "what_changes": "the surface"}, {"series": "Selective deposition: each precursor on a layer of SiMe₂(NMe₂)₂ [bis(dimethylamino)dimethylsilane] on Cu₂O(100) with 5.6 bridging OH per nm² (a model of copper's native oxide)", "what_changes": "the precursor"}, {"series": "Selective deposition: HfCl₄ [hafnium tetrachloride] on a layer of each inhibitor on Cu₂O(100) with 5.6 bridging OH per nm² (a model of copper's native oxide)", "what_changes": "the inhibitor"}], "method": {"slab": "The slab was cut from the bulk crystal, with 4 planes of Cu, and an H on each outer O of both sides, so that every Cu is Cu(I) with two bonds. The whole slab was relaxed, and its lower half then held. Three anneals of 1.5 ps from 550 K in r²SCAN+rVV10 found no lower form. Learned potentials proposed the layer's packing. For this record DFT relaxed all but the 56 held atoms of the slab's 154 (Cu₆₄Si₂C₈H₃₈N₂O₄₀), in a periodic cell of 11.96 by 11.96 Å at 90° (1.43 nm²) that is 27.5 Å high. Those atoms and that height are the full layer's.", "dft": "Plane-wave PAW DFT, with a cutoff of 540 eV (around which the plane waves fade out), the Γ point alone, Gaussian smearing of 0.01 eV and a dipole correction. Each gas is one molecule in a box, at the same cutoff. Structures were converged on r²SCAN+rVV10's own forces, to 0.05 eV/Å, or at worst 0.1, unless a doubt says otherwise, by our optimiser, in which a learned potential only chooses the next point. Each energy is then a single point with a search for lower electronic states, magnetic ones included. The values in HSE06-D3(BJ), optB88-vdW and rev-vdW-DF2 are such single points on r²SCAN+rVV10's structures, and not those methods' own minima or saddles.", "search": "The structures were proposed by the potential PET-MAD (PET-MAD-S 1.6, learned from r²SCAN without spin), with D3(BJ) added. For binding, the whole precursor was dropped on the layer from up to 32 starts, and the lowest were briefly annealed with the layer. A reaction's own start counts as bound too, unless the potential's way in to it has a hump that would hinder it. A lower start behind such a hump is noted, or listed as a reaction if it binds by over 1.8 eV. Each search's energies count from the lowest, in DFT, of a few forms of the layer alone, among them any lower one that it had itself made. These reactions were searched, unless a note says otherwise: the sort that is fastest on the clean face and up to two others, at the roomiest places that the layer leaves, and the likeliest of a few sorts of attack on the inhibitor. For each, the precursor was lowered into the layer from up to 32 starts, held with its bonds half made, and annealed. The lowest structures were climbed to saddles, or scanned along those bonds. Where the top was low, the precursor was also drawn back out by stages, to look for a higher point on its way in. DFT then converged the best path's top and its products, but didn't follow the path between them. A saddle has a negative curvature in DFT along the reacting bonds, and may have soft unstable motions besides. Where none was reached, the top is a structure that springs held, without the springs' energy, which can lie above or below the true saddle. Where the way in has a top too, the values are for the one whose free energy at 500 K is estimated to be higher, and each rate takes whichever is higher by its own method and temperature. A second learned potential also annealed some of the best structures, and its structure is used where DFT found that clearly lower. A lower pose or path, or another reaction altogether, may exist.", "states": "All of these are r²SCAN+rVV10's, unless a key names another method. An atom's number is its place in the cell, and a bonded neighbour is any atom within about 1.3 times the sum of the covalent radii, which at a saddle can be a mere contact. Energies count from the surface before the step, with any arriving gas far away. A slab's gap and edges are those of the whole thin slab at its k-points, surface states and underside included, so they aren't the material's own. The dipole is the whole cell's, and is positive where its positive end is on top. The room above a site is the mean distance to the inhibitors' nearest heavy atom from points 1.5, 3 and 4.5 Å above it, each counted up to 6 Å. Positions are those of the precursor and the atoms that hold it, with the vacuum along +z.", "rates": "Rates are by transition-state theory, from each named method's energies on r²SCAN+rVV10's structures, with a value for each temperature. The spread is the range of the methods' logarithms. rev-vdW-DF2 and optB88-vdW are close kin, so their agreement shows little. Gases are ideal, with their translation, rigid rotation, symmetry number and spin. Calculated vibrations are r²SCAN+rVV10's harmonic ones, of the whole molecule and of the surface's light atoms that it engages. A small imaginary one counts as real, and any under 50 cm⁻¹ is raised to that. Vibrations from the clean face are r²SCAN+rVV10's harmonic ones for the same sort of state without the inhibitor, so they leave out any entropy that crowding takes. Estimated vibrations come from a rule of ours, which turns a gas's rigid motions into soft vibrations and is fitted to calculated ones, so their prefactors are only typical ones. On 919 calculated states, most of them outside that fit, it misses the free energy's thermal part by 12% on average (about 13-fold in a rate at 280 °C), and by far more with bulky ligands, so it's shifted to match a like calculated state where there is one. Every site is taken to cover 0.2 nm², to match the calculated one, to ignore its neighbours and to trap each molecule that strikes it while it's empty. Desorption follows from that by detailed balance. “At once” marks a constant over kT/h, about 10¹³ s⁻¹, where this theory fails and no spread is given. A reaction's rate is how fast an unreacted site is converted for good, if that were its only reaction. A product can fall back until its by-product leaves, or until a further step uses it up, which is assumed to take a second. Only the time that a site spends unreacted is counted, so a rate can exceed that step's. The rate includes the wait for a molecule, so it can't exceed the collisions, and methods that all reach that limit may still differ on the barrier. Tunnelling, other conformers and a weakly bound molecule's free gliding are left out, so the spread isn't the whole error. These are single steps on an ideal face, and not rates of growth."}, "known_errors": ["This method's transition states missed our check against measurements: r²SCAN+rVV10 put 18 of 19, mostly of small molecules on silicon and metals, lower against the gas than experiments do, and was off by 0.38 eV on average (76% of their mean size, or 3.7 decades in a rate at 250 °C), and rev-vdW-DF2 by 0.30 eV (59%). A second check judged r²SCAN+rVV10's mean errors by pass marks that we fixed beforehand. Its measurements are mostly of small molecules, and its desorptions mostly of weakly bound ones, near 200 K. The 55 free-energy barriers to desorption from metals were 22% off, mostly too high, which passes, but is no better than guessing one value for all (rev-vdW-DF2 was 30% off, mostly too low, and misses). Without Au and Ag r²SCAN+rVV10's error is 32%, which would miss. The 31 on bare oxides and graphite were 18% off, which passes (rev-vdW-DF2 was 29% off, and misses). The 20 prefactors of desorption were 1.5 decades off, mostly too high, which only just passes, but is no better than guessing one value for all. The 16 free-energy barriers to a first reaction on metals were 26% off, mostly too low, which misses (rev-vdW-DF2 was 26% off, mostly too low, and misses). The 14 free-energy barriers to a layer's decomposition on metals were 51% off, mostly too high, which misses, and is no better than guessing one value for all (rev-vdW-DF2 was 50% off, and misses). The worst was four times too high, in a perfect layer that left its fragments no free site, and 3 more layers gave no value. The 10 chances that a precursor reacts at a collision were 4.2 decades off, too high in 8, which misses, and is no better than guessing one value for all (rev-vdW-DF2 was 4.0 decades off, too high in 8, and misses). About half of those references are our estimates from the dose that saturates a face, whereas the calculation is for its best site. The 12 chances that H₂ or CH₄ reacts at a collision with a metal were 1.6 decades off, too high in 12, which passes (rev-vdW-DF2 was 1.0 decades off, too high in 10, and passes). The 43 full layers' densities were 27% off, which misses. On metals the outcome was right for 42 of 43 molecules that react on heating, and 18 of 27 that leave whole, which misses. Another 5 of its slowest cases hadn't ended. No rate was checked for a precursor of Mo, Ru or Hf, on a native oxide, or for any precursor on a layer.", "The layer is one packing in a small periodic cell, on an ideal slab, and a missing molecule repeats in every cell. A real layer has a range of gaps, and boundaries and dirt, and can spread aside to make room. A co-reactant can also change it, as by hydrolysing a silane's remaining ligands. So these numbers don't say whether a real film grows. No barrier in a layer has been checked against a measurement.", "Forty cases on layers were searched again, from another seed and with twice the effort. In r²SCAN+rVV10, 76 bound states moved by 0.06 eV on average (5% of the binding), and three were lower by 0.2 to 0.9 eV. 126 reactions' tops moved by 0.15 eV (13% of their mean distance from the gas's level): 12 were lower by 0.2 to 1.3 eV, and 14 higher by 0.2 to 1.0. So the fastest rate at 250 °C moved over a hundredfold on 17 of 75 faces. Both searches share their potentials and their rules for sites, and can miss the same path.", "Outside the rates, energies are electronic ones, extrapolated to no smearing, with no zero-point, thermal or entropy terms and no spin–orbit coupling. They hold for this slab and coverage, and the slab's size wasn't varied for this case.", "These are calculated steps on ideal slabs, and no forecast of whether or where a film grows, even where the methods agree. A rule that we built on such steps called 22 of 50 published cases of selective deposition rightly (44%), where always saying “no selectivity” gets 25."], "doubts": ["A real native oxide is disordered, can have Cu(II) at its top, and has the metal beneath it. This slab has none of those, and no Cu that lacks a bond."], "on_the_full_layer": {"the_layer_alone": {"room_above_the_roomiest_site_Å": 3.9, "gap_eV": {"r²SCAN+rVV10": 1.16, "HSE06-D3(BJ)": 2.4}, "band_edges_from_the_vacuum_eV": {"r²SCAN+rVV10": {"highest_filled": -3.71, "lowest_empty": -2.55}, "HSE06-D3(BJ)": {"highest_filled": -4.47, "lowest_empty": -2.07}}, "dipole_e_Å": 0.36}, "binding": {"value": {"quantity": "adsorption energy of the whole precursor, which is negative where it binds", "eV": {"r²SCAN+rVV10": -1.78, "HSE06-D3(BJ)": -1.69, "optB88-vdW": -1.44, "rev-vdW-DF2": -1.21}, "agreement": "The slab's 4 methods with dispersion agree on the sign, and span 0.57 eV, or 32% of r²SCAN+rVV10's value."}, "held_by": "bonding of its Hf to the face's O", "shortest_distances_Å": {"its Hf to the face's O": 2.29}, "height_of_its_Hf_above_the_undisturbed_layer's_highest_heavy_atom_Å": -1.3, "bader_charge_of_the_bound_molecule_e": -0.12}, "reactions": [{"sort": "exchange of its Cl with the face's O–H", "equation": "O–H* + HfCl₄ → O–HfCl₃* + HCl", "outcome": "DFT converged a saddle, which in the learned potential leads from the whole precursor to the products. On the way in between the inhibitors, the potential found no hump that lay above both its own top of the reaction and a level 1.1 eV under the gas.", "values": [{"quantity": "energy of the saddle, from the layer and the gas apart", "eV": {"r²SCAN+rVV10": -0.62, "HSE06-D3(BJ)": -0.57, "optB88-vdW": -0.38, "rev-vdW-DF2": -0.16}, "agreement": "The slab's 4 methods with dispersion agree on the sign, and span 0.46 eV, or 74% of r²SCAN+rVV10's value."}, {"quantity": "barrier, from the bound precursor to the saddle", "eV": {"r²SCAN+rVV10": 1.16, "HSE06-D3(BJ)": 1.13, "optB88-vdW": 1.07, "rev-vdW-DF2": 1.05}, "agreement": "The slab's 4 methods with dispersion span 0.11 eV, or 9% of r²SCAN+rVV10's value."}, {"quantity": "that top less the same reaction's on the clean face, each from its own reactants apart, in its own cell and at its own best site, which needn't be the same one", "eV": {"r²SCAN+rVV10": 0.3, "HSE06-D3(BJ)": 0.36, "optB88-vdW": 0.3, "rev-vdW-DF2": 0.36}, "agreement": "The slab's 4 methods with dispersion agree on the sign, and span 0.06 eV, or 20% of r²SCAN+rVV10's value."}, {"quantity": "reaction energy with all the products on the surface, from the layer and the gas apart", "eV": {"r²SCAN+rVV10": -0.86, "HSE06-D3(BJ)": -0.72, "optB88-vdW": -0.62, "rev-vdW-DF2": -0.39}, "agreement": "The slab's 4 methods with dispersion agree on the sign, and span 0.47 eV, or 55% of r²SCAN+rVV10's value."}, {"quantity": "reaction energy with its last product in the gas, from the layer and the gas apart", "eV": {"r²SCAN+rVV10": -0.67, "HSE06-D3(BJ)": -0.66, "optB88-vdW": -0.45, "rev-vdW-DF2": -0.28}, "agreement": "The slab's 4 methods with dispersion agree on the sign, and span 0.39 eV, or 58% of r²SCAN+rVV10's value."}], "states": [{"state": "the reaction's top", "energy_eV": -0.62, "lengths_Å": {"H114–Cl157": 1.36, "Hf155–O98": 1.99, "O98–H114": 1.69, "Hf155–O103": 2.29, "Hf155–Cl157": 2.76}, "height_of_its_Hf_above_the_undisturbed_layer's_highest_heavy_atom_Å": -1.4, "bonded_neighbours_Å": {"O103": "H117 0.97, Cu87 1.93, Cu95 1.95, Hf155 2.29", "H114": "Cl157 1.36", "Hf155": "O98 1.99, O103 2.29, Cl156 2.36, Cl158 2.37, Cl159 2.43, Cl157 2.76", "Cl157": "H114 1.36, Hf155 2.76"}, "bader_charges_e": {"O98": -1.22, "O103": -1.25, "H114": 0.39, "Hf155": 2.51, "Cl157": -0.43}, "gap_eV": {"r²SCAN+rVV10": 1.1, "HSE06-D3(BJ)": 2.3}, "dipole_e_Å": -0.44}, {"state": "the products on the surface", "energy_eV": -0.86, "lengths_Å": {"H114–Cl157": 1.38, "Hf155–O98": 1.95, "O98–H114": 2.84, "Hf155–O103": 2.31, "Hf155–Cl157": 2.7}, "height_of_its_Hf_above_the_undisturbed_layer's_highest_heavy_atom_Å": -1.4, "bonded_neighbours_Å": {"O98": "Cu90 1.85, Cu82 1.87, Hf155 1.95", "O103": "H117 0.98, Cu87 1.92, Cu95 1.93, Hf155 2.31", "H114": "Cl157 1.38, Cu85 1.79", "Hf155": "O98 1.95, O103 2.31, Cl156 2.36, Cl158 2.39, Cl159 2.48, Cl157 2.70", "Cl157": "H114 1.38, Hf155 2.70"}, "bader_charges_e": {"O98": -1.21, "O103": -1.25, "H114": 0.26, "Hf155": 2.52, "Cl157": -0.38}, "gap_eV": {"r²SCAN+rVV10": 1.12, "HSE06-D3(BJ)": 2.34}, "dipole_e_Å": -0.58}, {"state": "the surface without what leaves", "energy_eV": -0.67, "lengths_Å": {"Hf155–O98": 1.9, "Hf155–O103": 2.25}, "height_of_its_Hf_above_the_undisturbed_layer's_highest_heavy_atom_Å": -1.8, "bonded_neighbours_Å": {"O103": "H117 0.97, Cu87 1.93, Cu95 2.02, Hf155 2.25", "Hf155": "O98 1.90, O103 2.25, Cl156 2.36, Cl159 2.42, Cl158 2.43"}, "bader_charges_e": {"O98": -1.18, "O103": -1.23, "Hf155": 2.46}, "gap_eV": {"r²SCAN+rVV10": 1.03, "HSE06-D3(BJ)": 2.2}, "dipole_e_Å": -0.3}], "positions_Å": {"the reaction's top": "Cu82 6.15 10.38 13.68; Cu87 8.56 13.11 14.01; Cu90 6.27 7.78 13.89; Cu95 8.96 10.61 13.73; O98 6.62 9.20 15.08; O103 8.41 11.67 15.27; H114 8.08 8.46 15.53; H117 9.09 11.88 15.93; Hf155 6.99 10.44 16.59; Cl156 5.99 9.15 18.29; Cl157 9.02 8.57 16.50; Cl158 5.22 12.00 16.40; Cl159 8.47 11.54 18.18"}}, {"sort": "scission of its Hf–Cl bond", "equation": "HfCl₄ → HfCl₃* + Cl*"}, {"sort": "an attack across the Si–O bond that anchors the inhibitor", "equation": "O–[C₄H₁₂NSi]* + HfCl₄ → O–HfCl₃* + [C₄H₁₂NSi]Cl", "outcome": "DFT converged a saddle, which in the learned potential leads from the whole precursor to the products. On the way in between the inhibitors, the potential found no hump that lay above both its own top of the reaction and a level 1.1 eV under the gas.", "values": [{"quantity": "energy of the saddle, from the layer and the gas apart", "eV": {"r²SCAN+rVV10": 0.33, "HSE06-D3(BJ)": 0.57, "optB88-vdW": 0.53, "rev-vdW-DF2": 0.69}, "agreement": "The slab's 4 methods with dispersion agree on the sign, and span 0.36 eV, or 109% of r²SCAN+rVV10's value."}, {"quantity": "barrier, from the bound precursor to the saddle", "eV": {"r²SCAN+rVV10": 2.11, "HSE06-D3(BJ)": 2.27, "optB88-vdW": 1.97, "rev-vdW-DF2": 1.91}, "agreement": "The slab's 4 methods with dispersion span 0.36 eV, or 17% of r²SCAN+rVV10's value."}, {"quantity": "reaction energy with all the products on the surface, from the layer and the gas apart", "eV": {"r²SCAN+rVV10": -1.13, "HSE06-D3(BJ)": -1.03, "optB88-vdW": -0.96, "rev-vdW-DF2": -0.79}, "agreement": "The slab's 4 methods with dispersion agree on the sign, and span 0.34 eV, or 30% of r²SCAN+rVV10's value."}, {"quantity": "reaction energy with its last product in the gas, from the layer and the gas apart", "eV": {"r²SCAN+rVV10": -0.27, "HSE06-D3(BJ)": -0.05, "optB88-vdW": -0.02, "rev-vdW-DF2": -0.12}, "agreement": "The slab's 4 methods with dispersion agree on the sign, and span 0.25 eV, or 93% of r²SCAN+rVV10's value."}], "states": [{"state": "the reaction's top", "energy_eV": 0.33, "lengths_Å": {"Si119–Cl156": 2.35, "Hf155–O100": 2.06, "Si119–O100": 2.56, "Hf155–Cl156": 2.78}, "height_of_its_Hf_above_the_undisturbed_layer's_highest_heavy_atom_Å": -1.4, "other_changes_among_the_surface's_own_bonds": "Cu95–O103 parted", "bonded_neighbours_Å": {"O100": "Cu84 1.88, Cu92 1.90, Hf155 2.06", "Si119": "N129 1.78, C124 1.86, C120 1.87, Cl156 2.35", "Hf155": "O103 1.99, O100 2.06, Cl159 2.39, Cl157 2.40, Cl158 2.65, Cl156 2.78", "Cl156": "Si119 2.35, Hf155 2.78"}, "bader_charges_e": {"O100": -1.24, "Si119": 2.88, "Hf155": 2.52, "Cl156": -0.74}, "gap_eV": {"r²SCAN+rVV10": 0.74, "HSE06-D3(BJ)": 1.79}, "dipole_e_Å": -0.39}, {"state": "the products on the surface", "energy_eV": -1.13, "lengths_Å": {"Si119–Cl156": 2.09, "Hf155–O100": 1.92, "Si119–O100": 4.54, "Hf155–Cl156": 4.4}, "height_of_its_Hf_above_the_undisturbed_layer's_highest_heavy_atom_Å": -1.6, "other_changes_among_the_surface's_own_bonds": "Cu95–O103 parted", "bonded_neighbours_Å": {"O100": "Cu92 1.85, Cu84 1.86, Hf155 1.92", "Si119": "N129 1.75, C124 1.85, C120 1.85, Cl156 2.09", "Hf155": "O100 1.92, O103 2.01, Cl159 2.38, Cl157 2.40, Cl158 2.65", "Cl156": "Si119 2.09"}, "bader_charges_e": {"O100": -1.2, "Si119": 3.01, "Hf155": 2.51, "Cl156": -0.81}, "gap_eV": {"r²SCAN+rVV10": 0.75, "HSE06-D3(BJ)": 1.8}, "dipole_e_Å": -0.1}, {"state": "the surface without what leaves", "energy_eV": -0.27, "lengths_Å": {"Hf155–O100": 1.92}, "height_of_its_Hf_above_the_undisturbed_layer's_highest_heavy_atom_Å": -1.7, "other_changes_among_the_surface's_own_bonds": "Cu95–O103 parted", "bonded_neighbours_Å": {"O100": "Cu84 1.83, Cu92 1.86, Hf155 1.92", "Hf155": "O100 1.92, O103 2.02, Cl159 2.35, Cl157 2.44, Cl158 2.63"}, "bader_charges_e": {"O100": -1.19, "Hf155": 2.51}, "gap_eV": {"r²SCAN+rVV10": 0.72, "HSE06-D3(BJ)": 1.75}, "dipole_e_Å": -0.55}]}], "rates": {"celsius": [150, 250, 350], "gas_pressure_Pa": 10, "log10_collisions_with_a_site_per_second": [4.2, 4.1, 4.1], "the_whole_molecule": {"vibrations": "estimated", "entropy_of_adsorption_J_per_mol_K_at_250_C_and_1_bar": -185, "desorption": {"log10_prefactor_per_second_at_250_C": 17.5, "arrhenius_activation_energy_eV_at_250_C": {"r²SCAN+rVV10": 1.79, "rev-vdW-DF2": 1.22, "optB88-vdW": 1.45, "HSE06-D3(BJ)": 1.69}, "log10_rate_constant_per_second": {"r²SCAN+rVV10": [-3.7, 0.3, 3.1], "rev-vdW-DF2": [3.1, 5.8, 7.7], "optB88-vdW": [0.3, 3.6, 5.8], "HSE06-D3(BJ)": [-2.6, 1.2, 3.8], "spread": [6.8, 5.5, 4.6]}}, "log10_share_of_sites_taken_if_it_did_not_react": {"r²SCAN+rVV10": [0.0, 0.0, 0.0], "rev-vdW-DF2": [0.0, -1.7, -3.6], "optB88-vdW": [0.0, -0.1, -1.8], "HSE06-D3(BJ)": [0.0, 0.0, -0.2], "spread": [0.0, 1.7, 3.6]}}, "reactions": [{"equation": "O–H* + HfCl₄ → O–HfCl₃* + HCl", "vibrations": "calculated and estimated", "over_its_transition_state_from_the_bound_molecule": {"log10_prefactor_per_second_at_250_C": 13.1, "arrhenius_activation_energy_eV_at_250_C": {"r²SCAN+rVV10": 1.15, "rev-vdW-DF2": 1.04, "optB88-vdW": 1.06, "HSE06-D3(BJ)": 1.12}, "log10_rate_constant_per_second": {"r²SCAN+rVV10": [-0.6, 2.0, 3.8], "rev-vdW-DF2": [0.7, 3.1, 4.7], "optB88-vdW": [0.5, 2.9, 4.6], "HSE06-D3(BJ)": [-0.2, 2.3, 4.1], "spread": [1.3, 1.1, 0.9]}}, "log10_reverse_rate_constant_per_second": {"r²SCAN+rVV10": [10.1, 10.5, 10.9], "rev-vdW-DF2": [10.1, 10.6, 10.9], "optB88-vdW": [10.0, 10.5, 10.8], "HSE06-D3(BJ)": [11.0, 11.3, 11.5], "spread": [1.0, 0.8, 0.7]}, "desorption_of_its_by_product": "at once", "log10_chance_that_a_colliding_molecule_reacts_before_it_leaves": {"r²SCAN+rVV10": [0.0, 0.0, -0.1], "rev-vdW-DF2": [-2.4, -2.8, -3.0], "optB88-vdW": [-0.2, -0.8, -1.3], "HSE06-D3(BJ)": [0.0, 0.0, -0.2], "spread": [2.4, 2.8, 2.9]}, "log10_rate_per_site_per_second_if_it_were_the_only_reaction": {"r²SCAN+rVV10": [-0.6, 2.0, 3.6], "rev-vdW-DF2": [0.7, 1.3, 1.0], "optB88-vdW": [0.5, 2.8, 2.8], "HSE06-D3(BJ)": [-0.2, 2.3, 3.7], "spread": [1.3, 1.5, 2.7]}}, {"equation": "HfCl₄ → HfCl₃* + Cl*"}, {"equation": "O–[C₄H₁₂NSi]* + HfCl₄ → O–HfCl₃* + [C₄H₁₂NSi]Cl, where the inhibitor's group is in square brackets", "vibrations": "estimated", "over_its_transition_state_from_the_bound_molecule": {"log10_prefactor_per_second_at_250_C": 13.1, "log10_rate_constant_per_second": {"r²SCAN+rVV10": [-12.6, -7.7, -4.4], "rev-vdW-DF2": [-10.1, -5.7, -2.7], "optB88-vdW": [-10.9, -6.3, -3.2], "HSE06-D3(BJ)": [-14.4, -9.2, -5.6], "spread": [4.3, 3.5, 2.9]}}, "log10_rate_per_site_per_second_if_it_were_the_only_reaction": {"r²SCAN+rVV10": [-12.6, -7.7, -4.4], "rev-vdW-DF2": [-10.2, -7.4, -6.3], "optB88-vdW": [-10.9, -6.5, -5.0], "HSE06-D3(BJ)": [-14.4, -9.2, -5.8], "spread": [4.2, 2.7, 1.9]}}]}}, "on_the_layer_with_one_molecule_missing": {"the_layer_alone": {"room_above_the_roomiest_site_Å": 6.0, "gap_eV": {"r²SCAN+rVV10": 1.15, "HSE06-D3(BJ)": 2.4}, "band_edges_from_the_vacuum_eV": {"r²SCAN+rVV10": {"highest_filled": -3.91, "lowest_empty": -2.76}, "HSE06-D3(BJ)": {"highest_filled": -4.67, "lowest_empty": -2.27}}, "dipole_e_Å": 0.2}, "binding": {"value": {"quantity": "adsorption energy of the whole precursor, which is negative where it binds", "eV": {"r²SCAN+rVV10": -1.91, "HSE06-D3(BJ)": -2.01, "optB88-vdW": -1.66, "rev-vdW-DF2": -1.43}, "agreement": "The slab's 4 methods with dispersion agree on the sign, and span 0.58 eV, or 30% of r²SCAN+rVV10's value."}, "held_by": "bonding of its Hf to the face's O and hydrogen bonding of its Cl to the face's H", "shortest_distances_Å": {"its Cl to the face's H": 2.3, "its Hf to the face's O": 2.29}, "height_of_its_Hf_above_the_undisturbed_layer's_highest_heavy_atom_Å": -1.2, "bader_charge_of_the_bound_molecule_e": -0.12}, "reactions": [{"sort": "exchange of its Cl with the face's O–H", "equation": "O–H* + HfCl₄ → O–HfCl₃* + HCl"}, {"sort": "scission of its Hf–Cl bond", "equation": "HfCl₄ → HfCl₃* + Cl*"}, {"sort": "an attack across the Si–O bond that anchors the inhibitor", "equation": "O–[C₄H₁₂NSi]* + HfCl₄ → O–HfCl₃* + [C₄H₁₂NSi]Cl", "outcome": "DFT converged a saddle, which in the learned potential leads from the whole precursor to the products. On the way in between the inhibitors, the potential found no hump that lay above both its own top of the reaction and a level 1.1 eV under the gas.", "values": [{"quantity": "energy of the saddle, from the layer and the gas apart", "eV": {"r²SCAN+rVV10": 0.05, "HSE06-D3(BJ)": 0.18, "optB88-vdW": 0.35, "rev-vdW-DF2": 0.48}, "agreement": "The slab's 4 methods with dispersion agree on the sign, and span 0.43 eV, about a value near zero."}, {"quantity": "barrier, from the bound precursor to the saddle", "eV": {"r²SCAN+rVV10": 1.96, "HSE06-D3(BJ)": 2.19, "optB88-vdW": 2.02, "rev-vdW-DF2": 1.92}, "agreement": "The slab's 4 methods with dispersion span 0.27 eV, or 14% of r²SCAN+rVV10's value."}, {"quantity": "reaction energy with all the products on the surface, from the layer and the gas apart", "eV": {"r²SCAN+rVV10": -0.99, "HSE06-D3(BJ)": -0.97, "optB88-vdW": -0.78, "rev-vdW-DF2": -0.63}, "agreement": "The slab's 4 methods with dispersion agree on the sign, and span 0.36 eV, or 36% of r²SCAN+rVV10's value."}, {"quantity": "reaction energy with its last product in the gas, from the layer and the gas apart", "eV": {"r²SCAN+rVV10": -0.35, "HSE06-D3(BJ)": -0.32, "optB88-vdW": -0.15, "rev-vdW-DF2": -0.22}, "agreement": "The slab's 4 methods with dispersion agree on the sign, and span 0.20 eV, or 57% of r²SCAN+rVV10's value."}], "states": [{"state": "the reaction's top", "energy_eV": 0.05, "lengths_Å": {"Si120–Cl139": 2.63, "Hf138–O102": 2.11, "Si120–O102": 2.05, "Hf138–Cl139": 2.41}, "height_of_its_Hf_above_the_undisturbed_layer's_highest_heavy_atom_Å": -1.5, "bonded_neighbours_Å": {"O102": "Cu86 1.94, Cu94 2.00, Si120 2.05, Hf138 2.11", "Si120": "N130 1.74, C125 1.85, C121 1.87, O102 2.05, Cl139 2.63", "Hf138": "O102 2.11, O99 2.22, Cl139 2.41, Cl141 2.44, Cl142 2.46, Cl140 2.47", "Cl139": "Hf138 2.41, Si120 2.63"}, "bader_charges_e": {"O102": -1.33, "Si120": 2.92, "Hf138": 2.51, "Cl139": -0.65}, "gap_eV": {"r²SCAN+rVV10": 1.09, "HSE06-D3(BJ)": 2.29}, "dipole_e_Å": -0.47}, {"state": "the products on the surface", "energy_eV": -0.99, "lengths_Å": {"Si120–Cl139": 2.2, "Hf138–O102": 1.97, "Si120–O102": 3.63, "Hf138–Cl139": 2.64}, "height_of_its_Hf_above_the_undisturbed_layer's_highest_heavy_atom_Å": -1.6, "bonded_neighbours_Å": {"O102": "Cu94 1.85, Cu86 1.85, Hf138 1.97", "Si120": "N130 1.69, C125 1.84, C121 1.86, Cl139 2.20", "Hf138": "O102 1.97, O99 2.17, Cl140 2.45, Cl141 2.46, Cl142 2.47, Cl139 2.64", "Cl139": "Si120 2.20, Hf138 2.64"}, "bader_charges_e": {"O102": -1.21, "Si120": 2.98, "Hf138": 2.54, "Cl139": -0.76}, "gap_eV": {"r²SCAN+rVV10": 1.11, "HSE06-D3(BJ)": 2.31}, "dipole_e_Å": -0.15}, {"state": "the surface without what leaves", "energy_eV": -0.35, "lengths_Å": {"Hf138–O102": 1.9}, "height_of_its_Hf_above_the_undisturbed_layer's_highest_heavy_atom_Å": -1.7, "bonded_neighbours_Å": {"O102": "Cu94 1.84, Cu86 1.87, Hf138 1.90", "Hf138": "O102 1.90, O99 2.30, Cl141 2.34, Cl140 2.42, Cl142 2.44"}, "bader_charges_e": {"O102": -1.19, "Hf138": 2.47}, "gap_eV": {"r²SCAN+rVV10": 1.1, "HSE06-D3(BJ)": 2.3}, "dipole_e_Å": -0.67}]}], "rates": {"celsius": [150, 250, 350], "gas_pressure_Pa": 10, "log10_collisions_with_a_site_per_second": [4.2, 4.1, 4.1], "the_whole_molecule": {"vibrations": "estimated", "entropy_of_adsorption_J_per_mol_K_at_250_C_and_1_bar": -176, "desorption": {"log10_prefactor_per_second_at_250_C": 17.1, "arrhenius_activation_energy_eV_at_250_C": {"r²SCAN+rVV10": 1.86, "rev-vdW-DF2": 1.38, "optB88-vdW": 1.61, "HSE06-D3(BJ)": 1.96}, "log10_rate_constant_per_second": {"r²SCAN+rVV10": [-5.1, -0.8, 2.0], "rev-vdW-DF2": [0.6, 3.7, 5.9], "optB88-vdW": [-2.2, 1.5, 4.0], "HSE06-D3(BJ)": [-6.3, -1.8, 1.2], "spread": [6.9, 5.5, 4.7]}}, "log10_share_of_sites_taken_if_it_did_not_react": {"r²SCAN+rVV10": [0.0, 0.0, 0.0], "rev-vdW-DF2": [0.0, -0.2, -1.8], "optB88-vdW": [0.0, 0.0, -0.3], "HSE06-D3(BJ)": [0.0, 0.0, 0.0], "spread": [0.0, 0.2, 1.8]}}, "reactions": [{"equation": "O–H* + HfCl₄ → O–HfCl₃* + HCl"}, {"equation": "HfCl₄ → HfCl₃* + Cl*"}, {"equation": "O–[C₄H₁₂NSi]* + HfCl₄ → O–HfCl₃* + [C₄H₁₂NSi]Cl, where the inhibitor's group is in square brackets", "vibrations": "estimated", "over_its_transition_state_from_the_bound_molecule": {"log10_prefactor_per_second_at_250_C": 13.1, "log10_rate_constant_per_second": {"r²SCAN+rVV10": [-10.7, -6.2, -3.1], "rev-vdW-DF2": [-10.3, -5.8, -2.8], "optB88-vdW": [-11.4, -6.8, -3.6], "HSE06-D3(BJ)": [-13.6, -8.5, -5.0], "spread": [3.3, 2.7, 2.2]}}, "log10_rate_per_site_per_second_if_it_were_the_only_reaction": {"r²SCAN+rVV10": [-10.7, -6.2, -3.1], "rev-vdW-DF2": [-10.3, -6.0, -4.6], "optB88-vdW": [-11.4, -6.8, -3.8], "HSE06-D3(BJ)": [-13.6, -8.5, -5.0], "spread": [3.3, 2.5, 1.9]}}]}}, "run_times": ["annealing of the layer with the learned potential PET-MAD and D3(BJ), 2 runs (137 to 154 atoms): 252 to 463 s each on 16 vCPUs (AMD EPYC).", "search for the precursor's poses on the layer with the learned potential PET-MAD and D3(BJ), 2 runs (142 to 159 atoms): 526 to 648 s each on 16 vCPUs (AMD EPYC).", "search for the precursor's reaction in the layer with the learned potential PET-MAD and D3(BJ), 6 runs (142 to 159 atoms): 1,675 to 2,871 s each on 16 vCPUs (AMD EPYC).", "r²SCAN+rVV10 relaxation of a molecule in the DFT code, with the learned potential PET-MAD choosing the steps, 4 runs (2 to 19 atoms): 15 to 297 s each on 8 vCPUs (AMD EPYC, Intel Xeon).", "r²SCAN+rVV10 single point of a molecule in the DFT code, with a search for lower electronic states, 4 runs (2 to 19 atoms): 16 to 235 s each on 8 vCPUs (AMD EPYC, Intel Xeon).", "r²SCAN+rVV10 relaxation, with the learned potential PET-MAD choosing the steps, 24 runs (123 to 159 atoms): 28 to 952 s each on 16 vCPUs (AMD EPYC, Intel Xeon).", "anneals by molecular dynamics, and relaxations with a learned potential, and not DFT, 10 runs (142 to 159 atoms): 130 to 208 s each on one shared H100.", "r²SCAN+rVV10 single point, with a search for lower electronic states, 19 runs (123 to 159 atoms): 125 to 1,722 s each on 16 vCPUs (AMD EPYC, Intel Xeon).", "r²SCAN+rVV10 search for a saddle in the DFT code, with the learned potential PET-MAD choosing the steps, 5 runs (142 to 159 atoms): 111 to 426 s each on 16 vCPUs (AMD EPYC, Intel Xeon).", "r²SCAN+rVV10 held relaxation, with the learned potential PET-MAD choosing the steps, 4 runs (142 to 159 atoms): 75 to 277 s each on 16 vCPUs (AMD EPYC).", "rev-vdW-DF2 single point, with a search for lower electronic states, 2 runs (137 to 154 atoms): 91 to 156 s each on 16 vCPUs (AMD EPYC, Intel Xeon).", "optB88-vdW single point, with a search for lower electronic states, 2 runs (137 to 154 atoms): 71 to 82 s each on 16 vCPUs (AMD EPYC).", "HSE06-D3(BJ) single point, with a search for lower electronic states, 2 runs (137 to 154 atoms): 27 s each on one H100.", "rev-vdW-DF2 single point of a molecule in the DFT code, with a search for lower electronic states, 4 runs (2 to 19 atoms): 15 to 187 s each on 8 vCPUs (AMD EPYC, Intel Xeon).", "optB88-vdW single point of a molecule in the DFT code, with a search for lower electronic states, 4 runs (2 to 19 atoms): 11 to 188 s each on 8 vCPUs (AMD EPYC, Intel Xeon).", "HSE06-D3(BJ) single point of a molecule in the DFT code, with a search for lower electronic states, 3 runs (2 to 19 atoms): 14 to 184 s each on 8 vCPUs (AMD EPYC, Intel Xeon).", "rev-vdW-DF2 single points on 9 structures in the DFT code, with a search for lower electronic states (159 atoms): 691 s on 16 vCPUs (AMD EPYC).", "optB88-vdW single points on 9 structures in the DFT code, with a search for lower electronic states (159 atoms): 750 s on 16 vCPUs (AMD EPYC).", "HSE06-D3(BJ) single points on 9 structures in the DFT code, with a search for lower electronic states (159 atoms): 253 s on one H100.", "r²SCAN+rVV10 force constants by finite differences in the DFT code, 2 runs (154 to 159 atoms): 314 to 2,734 s each on 16 vCPUs (AMD EPYC, Intel Xeon).", "r²SCAN+rVV10 force constants by finite differences in the DFT code (5 atoms): 127 s on 8 vCPUs (AMD EPYC).", "HSE06-D3(BJ) single point of a molecule in the DFT code, with a search for lower electronic states (19 atoms): 13 s on one H100.", "rev-vdW-DF2 single points on 8 structures in the DFT code, with a search for lower electronic states (142 atoms): 1,841 s on 16 vCPUs (Intel Xeon).", "optB88-vdW single points on 8 structures in the DFT code, with a search for lower electronic states (142 atoms): 1,922 s on 16 vCPUs (Intel Xeon).", "HSE06-D3(BJ) single points on 8 structures in the DFT code, with a search for lower electronic states (142 atoms): 5,841 s on 16 vCPUs (AMD EPYC)."]}